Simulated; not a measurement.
{"property": "adsorption energy", "adsorbate": "F2", "adsorbate_name": "fluorine", "adsorbate_formula": "F2", "surface": "bare Cu(111)", "series": ["Adsorption of the halogens on bare Cu(111), changing the halogen", "Adsorption of fluorinating gases on bare Cu(111), changing the gas", "Adsorption of F2 on the close-packed faces of bare metals, changing the metal", "Adsorption of F2 on the metals, nitrides and oxides that meet in selective deposition, changing the surface"], "definition": "The energy of the slab with one adsorbate, less those of the relaxed clean slab and the free adsorbate, so that a negative one means binding. It has no zero-point, thermal or spin–orbit term.", "method": "Plane-wave PAW DFT, with a dipole correction and Gaussian smearing of 0.2 eV, extrapolated to none. r²SCAN+rVV10 relaxed the slabs at a cutoff of 570 eV with a shifted 2×2 mesh, and their energies are single points with a shifted 4×4 mesh. rev-vdW-DF2, vdW-DF2 and RPBE each relaxed the lowest structure and its references again, with no search of its own (so a looser form may be lower in it) and with the slab scaled to its own lattice, at 510 eV (570 for vdW-DF2). The free adsorbate is in a box, at Γ with 0.01 eV of smearing. The DFT code's cutoffs are the middle of a smooth edge, and its single points have its search for lower electronic states. The slab's runs have no spin.", "slab": "The slab was cut from the bulk crystal, with 4 atomic layers. The lowest 2 are held at the bulk's places. Its cell has 64 Cu, and one adsorbate on one side, which is 1.14 per nm².", "search": "The learned potential PET-MAD with D3 and another learned potential proposed poses from 208 starts and 24 further moves. DFT took a few steps in 5 trials, and went on to relax 4. The search was for the whole molecule, and didn't look for its reactions, whose products may lie much lower. Starts were put in contact, so a barrier may lie between the gas and a structure here.", "known_errors": "Against 21 measured energies of atoms, CH₃, CO and NO on late transition metals, most at a higher coverage than ours, r²SCAN+rVV10 failed our check. It missed them by 0.55 eV on average (23% of their mean), always binding too strongly, and changes between like cases by 0.14 eV (38%). The other methods' errors in the energies were 20% in rev-vdW-DF2, 8% in vdW-DF2 and 8% in RPBE. For CO and NO alone r²SCAN+rVV10's error was 51%, and it put CO on another site on 4 of 5 metals where it is measured on top. None of those adsorbates had F. Against the RPA on its own structures, on Cu, Ru, Mo and TiN, r²SCAN+rVV10 bound molecules more strongly by 0.42 eV on average (44%, in 38 cases), and atoms and radicals by 0.45 eV (12%, in 17). rev-vdW-DF2 did so by 21% and 13%. In 70 random cases, two searches that were at least as thorough as this one differed by over 0.05 eV in five (by up to 1.2 eV, or about 50%), and in a sixth only one of them found a minimum with the molecule whole. So a lower structure is missed in a few per cent or more. In 25 cases, 1.3 to 2 times the area moved the energy by 0.02 eV on average (1%), and 0.19 at most. On ten metallic faces two more held layers moved CO's and O's energies by 0.06 eV on average (2%), and by 0.13 at most.", "outcome": "No start stayed whole when DFT relaxed it, even one that began with no bond to the surface, so there is no value for the whole adsorbate. The rest is for the lowest product of those starts or of the same at other sites, which needn't be the lowest that there is.", "energy_of_that_product_eV": {"r²SCAN+rVV10": -6.37, "rev-vdW-DF2": -5.75, "vdW-DF2": -5.97, "RPBE": -5.25}, "agreement": "The 4 functionals agree on the sign. They span 1.12 eV, or 18% of r²SCAN+rVV10's value.", "in_r²SCAN+rVV10": {"geometry": {"about": "A bond here is a distance within 0.4 Å of the sum of two covalent radii, or 0.3 Å with H.", "binding": "It is split into 2 × F (bonded to the surface's Cu). Within the adsorbate 1 F–F bond opened.", "bonds_to_the_surface": {"adsorbate F to surface Cu": {"ang": [2.0, 2.01, 2.01, 2.02, 2.11, 2.16], "bond_index_ICOBI": [0.13, 0.13, 0.13, 0.12, 0.1, 0.09]}}, "height_of_its_lowest_F_over_the_outermost_Cu_ang": 1.41, "largest_move_in_the_slab_but_for_H_ang": {"Cu": 0.1}, "shortest_distance_to_its_periodic_images_ang": 7.25}, "rVV10's_term_within_the_whole_eV": -0.16, "bader_charges_e": {"net_on_the_adsorbate's_atoms": -1.42, "at_its_closest_bonds_before_and_after": {"adsorbate F": [0.0, -0.71], "surface Cu": [-0.03, 0.21]}}, "dipole_of_the_free_adsorbate_debye": 0.0, "work_function_clean_and_covered_eV": [4.93, 5.29], "d_band_centre_of_the_clean_site_from_the_fermi_level_eV": {"Cu": -2.6}, "structure": {"about": "In Å, from the slab's nearest atom, with z along the outward normal.", "cell_ang": [[10.07, 0.0, 0.0], [-5.035, 8.721, 0.0], [0.0, 0.0, 23.0]], "adsorbate": ["F -1.25 3.86 1.38", "F 0.18 1.43 1.39"], "nearest_atoms_of_the_slab": ["Cu 0.00 0.00 0.00", "Cu 1.34 2.28 -0.01", "Cu 0.06 4.50 0.00", "Cu -2.59 4.48 0.00", "Cu -1.32 2.22 0.05", "Cu 2.55 0.06 -0.06", "Cu -1.25 6.66 -0.06", "Cu -3.81 2.24 -0.06", "Cu -2.55 0.05 -0.06", "Cu 1.26 0.81 -2.05", "Cu -1.25 5.15 -2.05", "Cu -2.49 2.98 -2.03", "Cu 0.00 2.98 -2.02", "Cu -1.25 0.82 -2.03"]}}, "as_the_other_functionals_relaxed_it": {"rev-vdW-DF2": {"lattice_longer_by_percent": 1.3, "bond_from_its_F_to_Cu_ang": 2.02}, "vdW-DF2": {"lattice_longer_by_percent": 5.4, "bond_from_its_F_to_Cu_ang": 2.07}, "RPBE": {"lattice_longer_by_percent": 3.2, "bond_from_its_F_to_Cu_ang": 2.05}}, "orbital_levels_from_the_vacuum_eV": {"about": "An empty level within 1.2 eV of the vacuum is left out.", "r²SCAN+rVV10": {"free_adsorbate": {"highest_filled": -9.88, "lowest_empty": -5.14}}}, "runs_below": "They are those on the slab with its adsorbate, and any that ran out of memory. The references' had like inputs, and are left out with their warnings. The first steps were stopped after six on purpose, which the DFT code can call a failure.", "run_times": ["relaxations with a learned potential, and not DFT (66 atoms): 6 s on one shared H100.", "search for poses with the learned potential PET-MAD-S 1.6.0 and D3 (66 atoms): 577 s on 16 vCPUs (AMD EPYC).", "r²SCAN+rVV10 first steps from several poses in the DFT code, 2 runs (66 atoms): 195 to 426 s each on 8 vCPUs (AMD EPYC).", "r²SCAN+rVV10 relaxation, 2 runs (66 atoms): 114 to 750 s each on 8 vCPUs (AMD EPYC, Intel Xeon).", "r²SCAN+rVV10 single point, 2 runs (66 atoms): 336 to 924 s each on 8 vCPUs (AMD EPYC).", "rev-vdW-DF2 relaxation (66 atoms): 87 s on 8 vCPUs (AMD EPYC).", "rev-vdW-DF2 single point (66 atoms): 80 s on 8 vCPUs (AMD EPYC).", "vdW-DF2 relaxation (66 atoms): 135 s on 8 vCPUs (AMD EPYC).", "vdW-DF2 single point (66 atoms): 80 s on 16 vCPUs (AMD EPYC).", "RPBE relaxation (66 atoms): 88 s on 8 vCPUs (AMD EPYC).", "RPBE single point (66 atoms): 43 s on 16 vCPUs (AMD EPYC)."]}